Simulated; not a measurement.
{"formula": "Cs2PdH4", "space_group": "P4_2/mnm", "property": "dielectric response", "method": {"name": "r²SCAN perturbation theory for the field, and r²SCAN+rVV10 finite displacements for the vibrations, at 0 K", "program": "dft", "known_error": "In our tests against measurements, in r²SCAN, electronic permittivities under 5, in transition metals' compounds, were typically 10% off (4 crystals), and static ones under 20 were 4% off (85, mostly measured at room temperature)."}, "notes": ["The indices and the reflectance, at normal incidence, hold well below the gap and above the vibrations, and the polarisability is by Clausius and Mossotti's relation. A single permittivity is a mean over directions, and the single index and the reflectance follow from the mean electronic permittivity. The principal indices are listed lowest first, and the birefringence is their spread.", "Tensors have x along a and y in the plane of a and b, and a Born tensor is that of the atom at its site's listed position, with a row for each direction of the field. An element's sites are numbered in the structure's order.", "The listed frequencies are harmonic, at Γ and transverse, with each degenerate set given once. Stability away from Γ wasn't calculated.", "The remaining notes are on the crystal's structure and ground state.", "The gap in r²SCAN+rVV10 is typically 20 to 30% too narrow, by our tests."], "structure": {"cell": {"a": 6.139, "c": 8.751}, "sites": [["Cs", "4d", 0, 0.5, 0.25], ["Pd", "2a", 0, 0, 0], ["H", "4e", 0, 0, 0.1883], ["H", "4f", 0.19, 0.19, 0]], "relaxed_in": "r²SCAN+rVV10", "starting_structure": "a calculated one from the Materials Project"}, "values": {"static_permittivity": 5.58, "electronic_permittivity": 2.86, "ionic_permittivity": 2.73, "refractive_index": 1.69, "principal_refractive_indices": [1.684, 1.684, 1.701], "birefringence": 0.016, "reflectance_below_the_gap": 0.066, "electronic_polarisability_Å3_per_formula_unit": 15.0, "static_permittivity_tensor": [[5.4, 0, 0], [0, 5.4, 0], [0, 0, 5.95]], "electronic_permittivity_tensor": [[2.84, 0, 0], [0, 2.84, 0], [0, 0, 2.89]], "born_charges_e": [{"site": "Cs", "mean": 1.15, "tensor": [[1.18, 0.03, 0], [-0.03, 1.18, 0], [0, 0, 1.1]]}, {"site": "Pd", "mean": -0.58, "tensor": [[-0.76, 0.55, 0], [0.55, -0.76, 0], [0, 0, -0.2]]}, {"site": "H1", "mean": -0.44, "tensor": [[-0.17, 0.13, 0], [0.13, -0.17, 0], [0, 0, -0.96]]}, {"site": "H2", "mean": -0.43, "tensor": [[-0.62, -0.32, 0], [-0.32, -0.62, 0], [0, 0, -0.04]]}], "infrared_active_frequencies_cm-1": [42, 82, 83, 99, 792, 800, 808, 811, 1493, 1505], "permittivity_that_each_adds": [0.1, 0.94, 0.73, 0.75, 0.03, 0.0, 0.02, 0.0, 0.08, 0.08], "other_optical_frequencies_cm-1": [35, 39, 43, 58, 70, 87, 419, 421, 423, 463, 795, 797, 1529, 1849, 1854, 1866, 1867], "highest_polar_longitudinal_frequency_cm-1": 1564}, "ground_state": {"method": "r²SCAN+rVV10", "program": "dft", "energy_above_hull_meV_per_atom": 0, "magnetic_order": "none"}, "notes_on_the_results": {"notes": ["Of the 2.73 that the ions add to the mean permittivity, 0.94 comes from the vibration at 82 cm⁻¹ (kinetic energy 69% Pd and 29% Cs), 0.75 from that at 99 cm⁻¹ (73% Pd and 26% Cs) and 0.73 from that at 83 cm⁻¹ (55% Pd and 43% Cs). The lowest vibration that adds 0.1 or more is at 42 cm⁻¹ (60% Cs and 38% Pd), and adds 0.10. The polar vibrations' mean frequency, weighted by what each adds and taken over inverse squares, is 85 cm⁻¹.", "The lowest optical vibration's kinetic energy is 99% Cs, and the highest one's 100% H.", "The structure's symmetry forbids piezoelectricity."]}, "run_times": {"this_property": ["r²SCAN+rVV10 finite-difference Γ-point phonons with their ground state (14 atoms, 36 k-points): 7.2 min on 16 vCPUs (Intel Xeon).", "r²SCAN DFPT permittivity and Born charges with their ground state (14 atoms, 36 k-points): 28 s on 16 vCPUs (Intel Xeon).", "Together these used 2.1 vCPU-hours."]}}